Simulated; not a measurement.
{"material": "amorphous SiO₂/largely crystalline HfO₂ with an oxide layer of 75% Nb and 25% Ge", "family": "dipole layers between amorphous silica and largely crystalline hafnia", "design": {"dopant": "Ge", "codopant": "Nb", "share": 75}, "added_cations_1e14_per_cm2": {"Ge": 1.81, "Nb": 5.44}, "method": "Learned potentials made this structure. NEP89 quenched the two films, and PET-MAD relaxed them, and then, with every mass set to 25 u, melted the middle of the stack at 5000 K, held it at 3200 K for 4.5 ps, cooled it to 1400 K in 9 ps and then to 100 K, and relaxed it. r²SCAN at 500 eV (PAW, Γ point, dipole correction) then relaxed it for up to 12 steps, towards 0.12 eV/Å. Atoms tagged 0 stayed where the potentials put them, and those tagged 2 moved as one body. The undoped stacks' and crystalline oxides' values were calculated beforehand in the DFT code, with the same PAW files. A threshold shift is the vacuum step of a blank, which is the same stack with a layer of HfO₂, less this stack's.", "check_against_measurements": "This method missed its check: for six elements, differences between mean shifts were 0.32 V off, where 0.25 was allowed and predicting no change gives 0.44. That supports a large change's direction, and not its size. The other quantities are unchecked. No measured shift was compared for Ge. No measured shift was compared for Nb.", "limits": "There is no silicon channel, gate metal or fixed charge, and the layer was put at the interface by hand. The potentials have no explicit long-range electrostatics. PET-MAD's energies favour large dipoles more than r²SCAN's do, so it probably exaggerates differences between layers. The slab's free faces can set its gap. The melt's height is fixed by an assumed volume for each oxide, which the added thickness mostly repeats.", "note": "This is one small glass. Its step scatters from glass to glass by 0.6 to 1.2 V, depending on the layer, so only the mean of many is a prediction. A state's shares are as the DFT code divides it among the atoms, and another division would give other shares.", "zero_of_the_shifts": "The blank only adds HfO₂ to HfO₂, which should shift nothing, yet its vacuum step lies 0.26 ± 0.05 V from that of the stack with no layer, for an unknown cause. So the zero of these shifts is unsure by about that much, and those from the blank were mostly more negative than the measured ones. This layer's mean shift is negative from the blank and positive from the stack with no layer, so the calculation doesn't show which way it moves a threshold.", "threshold_shift_of_all_cells_V": {"mean": -0.16, "standard_error": 0.061, "cells": 126, "mean_from_the_stack_with_no_layer": 0.1}, "r2SCAN": {"vacuum_step_hafnia_less_silica_eV": -1.036, "slab_gap_eV": 2.96, "highest_filled_state_shares": {"O": 0.92, "Si": 0.0, "Hf": 0.06, "Nb": 0.02, "Ge": 0.0}, "lowest_empty_state_shares": {"O": 0.33, "Si": 0.0, "Hf": 0.02, "Nb": 0.64, "Ge": 0.01}, "threshold_shift_V": -0.392, "largest_force_left_eV_per_angstrom": 0.105, "dopants": {"Ge": {"effective_coordination_number": 3.99, "oxygen_bond_angstrom": 1.731, "share_of_its_oxygens_on_Si": 0.5, "share_of_its_oxygens_on_Hf": 0.12}, "Nb": {"effective_coordination_number": 4.58, "oxygen_bond_angstrom": 1.907, "share_of_its_oxygens_on_Si": 0.17, "share_of_its_oxygens_on_Hf": 0.54}}, "Si_O_Si_bridges": 42, "oxygens_on_one_Si": 12, "O_O_bonds": 0}, "structure_from_the_learned_potentials": {"cell_angstrom": [10.5, 10.5, 30.0], "elements": "O Si Si Si O O O Si O O O Si Si O Si O Si Si Si O Si O O Si O O O Si Si O O O O O Si O O Si O O Si O O O O Si O O Si O O O O Si O Si O O O Si Si O O Si O O O O O O O O O O O O O O O Hf O O O Hf O O O Hf O O Hf O Hf O O O O Hf O O O Hf O O Hf O O Hf Hf Hf O O O Hf O Hf O O O O O Hf Hf Hf Hf O O O Hf Hf O O Hf O O O Hf Hf Hf O Hf O O O O O Nb O O Nb O Ge O O O Nb Nb Ge O O O O Nb Nb O O O O O O O", "tags": "001111000001101110010001101001100011101001111100110101001111100011011110122121111112121212212111211222211221211221212212121221111222122211212221111111111111111111111111111", "positions_angstrom": [[3.377, 3.662, 6.08], [4.443, 4.417, 7.064], [7.516, 7.104, 8.746], [3.442, 1.878, 12.07], [8.146, 6.04, 13.462], [0.629, 6.184, 12.002], [4.053, 10.207, 8.529], [3.452, 9.07, 7.526], [10.32, 10.194, 5.894], [0.429, 7.787, 7.177], [9.6, 4.135, 7.391], [4.36, 8.248, 12.507], [4.534, 10.291, 10.121], [0.727, 4.237, 5.436], [4.74, 2.234, 14.908], [3.504, 0.634, 11.039], [3.816, 8.567, 15.423], [1.226, 7.245, 8.525], [0.24, 4.218, 8.51], [2.463, 5.092, 13.4], [5.361, 7.169, 7.008], [0.87, 9.965, 8.348], [9.397, 2.346, 5.403], [9.293, 8.468, 9.499], [0.701, 1.456, 10.114], [4.699, 8.564, 6.622], [8.232, 2.063, 10.089], [9.644, 3.925, 5.804], [10.428, 0.563, 9.024], [4.146, 9.124, 13.884], [9.306, 10.081, 9.758], [4.219, 6.012, 6.941], [7.773, 5.666, 8.036], [6.551, 6.678, 6.016], [0.58, 1.557, 11.738], [3.809, 3.111, 11.123], [10.155, 3.927, 9.942], [0.819, 9.331, 6.848], [4.291, 1.707, 13.425], [2.749, 7.837, 8.363], [1.814, 3.294, 6.283], [8.494, 8.247, 8.067], [0.202, 0.058, 12.187], [5.647, 7.28, 12.744], [6.025, 4.599, 13.181], [2.276, 5.994, 12.082], [6.019, 4.172, 6.671], [0.948, 5.666, 8.621], [7.038, 1.279, 10.899], [5.965, 0.559, 9.952], [9.992, 1.498, 7.77], [2.582, 9.363, 16.133], [1.41, 1.772, 5.872], [4.053, 4.371, 10.174], [2.364, 9.515, 6.398], [7.235, 5.285, 6.526], [2.964, 7.448, 12.257], [2.897, 5.416, 10.668], [0.288, 7.869, 9.73], [9.04, 3.264, 10.859], [6.451, 4.103, 11.714], [4.112, 3.984, 8.588], [5.928, 7.349, 8.536], [10.37, 1.303, 6.189], [8.19, 7.427, 10.237], [9.846, 2.571, 12.09], [1.483, 3.366, 7.881], [9.157, 8.51, 12.725], [4.713, 8.975, 11.072], [8.015, 4.397, 11.347], [5.565, 4.848, 10.572], [8.346, 4.826, 5.41], [6.635, 6.863, 18.758], [3.4, 5.412, 22.78], [10.398, 0.161, 22.777], [3.092, 9.632, 19.019], [6.898, 7.939, 22.59], [5.022, 1.332, 20.965], [9.09, 0.508, 14.244], [3.455, 7.942, 20.342], [8.495, 6.73, 20.772], [4.396, 3.807, 15.015], [3.788, 6.946, 18.739], [10.4, 3.938, 24.165], [0.344, 8.572, 16.957], [8.648, 2.644, 24.537], [1.331, 3.147, 18.717], [1.649, 1.274, 23.059], [3.815, 1.609, 16.123], [5.148, 7.896, 24.545], [3.4, 3.936, 24.162], [6.724, 9.432, 18.701], [5.151, 1.273, 23.059], [3.841, 4.292, 17.5], [8.925, 4.09, 20.275], [1.299, 1.04, 17.262], [3.398, 2.685, 22.576], [5.091, 0.209, 19.317], [5.292, 3.832, 20.685], [1.653, 5.084, 24.596], [3.399, 0.158, 22.774], [8.649, 6.53, 23.077], [1.648, 2.644, 24.53], [3.087, 4.647, 20.064], [8.377, 5.63, 18.899], [8.649, 10.341, 24.593], [10.4, 5.414, 22.784], [6.786, 8.083, 20.414], [10.398, 9.193, 24.172], [8.517, 0.212, 19.173], [5.142, 6.67, 20.932], [5.149, 2.643, 24.531], [10.392, 2.689, 22.578], [10.26, 8.046, 20.43], [5.15, 5.083, 24.595], [10.446, 2.693, 20.342], [10.39, 7.94, 22.59], [8.646, 7.898, 24.552], [1.609, 7.33, 20.905], [6.898, 2.687, 22.577], [9.642, 1.93, 18.643], [8.648, 1.277, 23.062], [4.814, 5.308, 19.235], [5.151, 6.525, 23.073], [6.9, 3.936, 24.165], [5.085, 9.223, 20.665], [8.505, 6.846, 17.051], [6.802, 4.349, 18.814], [2.936, 5.147, 15.32], [3.399, 9.192, 24.168], [6.901, 5.412, 22.782], [1.65, 10.339, 24.59], [7.07, 2.996, 20.358], [5.148, 10.339, 24.591], [1.646, 7.897, 24.544], [8.651, 5.085, 24.597], [6.743, 7.974, 16.817], [3.427, 2.825, 20.557], [6.899, 9.191, 24.171], [1.652, 1.753, 20.978], [1.649, 6.526, 23.073], [6.9, 0.159, 22.777], [3.397, 7.937, 22.588], [8.504, 9.239, 20.576], [6.27, 6.523, 15.504], [10.289, 6.741, 18.903], [10.486, 6.784, 16.92], [3.777, 1.766, 18.8], [6.332, 2.481, 11.729], [2.87, 2.732, 17.366], [3.563, 6.978, 15.208], [6.411, 6.17, 13.843], [1.887, 2.058, 12.487], [4.963, 8.786, 16.535], [8.76, 1.506, 20.91], [7.846, 0.62, 15.627], [1.623, 9.83, 17.724], [9.088, 10.236, 12.715], [1.531, 3.392, 16.058], [9.074, 2.311, 16.019], [0.2, 9.664, 19.257], [10.415, 6.85, 14.824], [10.367, 2.957, 17.105], [9.762, 6.832, 13.166], [8.619, 0.045, 17.209], [9.667, 4.629, 17.492], [1.557, 5.906, 16.674], [7.613, 0.177, 11.932], [6.81, 1.426, 19.095], [6.262, 1.681, 15.234], [7.294, 9.349, 15.422]]}, "structure_after_r2SCAN": {"cell_angstrom": [10.5, 10.5, 30.0], "elements": "O Si Si Si O O O Si O O O Si Si O Si O Si Si Si O Si O O Si O O O Si Si O O O O O Si O O Si O O Si O O O O Si O O Si O O O O Si O Si O O O Si Si O O Si O O O O O O O O O O O O O O O Hf O O O Hf O O O Hf O O Hf O Hf O O O O Hf O O O Hf O O Hf O O Hf Hf Hf O O O Hf O Hf O O O O O Hf Hf Hf Hf O O O Hf Hf O O Hf O O O Hf Hf Hf O Hf O O O O O Nb O O Nb O Ge O O O Nb Nb Ge O O O O Nb Nb O O O O O O O", "tags": "001111000001101110010001101001100011101001111100110101001111100011011110122121111112121212212111211222211221211221212212121221111222122211212221111111111111111111111111111", "positions_angstrom": [[3.377, 3.662, 6.08], [4.443, 4.417, 7.064], [7.517, 7.106, 8.738], [3.426, 1.851, 12.029], [8.091, 6.102, 13.483], [0.609, 6.07, 11.916], [4.053, 10.207, 8.529], [3.452, 9.07, 7.526], [10.32, 10.194, 5.894], [0.429, 7.787, 7.177], [9.6, 4.135, 7.391], [4.307, 8.214, 12.446], [4.513, 10.283, 10.117], [0.727, 4.237, 5.436], [4.695, 2.124, 14.851], [3.438, 0.601, 11.003], [3.732, 8.578, 15.324], [1.226, 7.245, 8.525], [0.24, 4.218, 8.51], [2.478, 5.054, 13.34], [5.361, 7.169, 7.008], [0.87, 9.965, 8.348], [9.397, 2.346, 5.403], [9.293, 8.459, 9.513], [0.699, 1.484, 10.086], [4.699, 8.564, 6.622], [8.2, 2.079, 10.067], [9.644, 3.925, 5.804], [10.428, 0.563, 9.024], [4.063, 9.12, 13.789], [9.315, 10.078, 9.773], [4.219, 6.012, 6.941], [7.773, 5.666, 8.036], [6.551, 6.678, 6.016], [0.596, 1.575, 11.711], [3.87, 3.062, 11.091], [10.138, 3.927, 9.936], [0.819, 9.331, 6.848], [4.276, 1.601, 13.363], [2.749, 7.837, 8.363], [1.814, 3.294, 6.283], [8.492, 8.261, 8.074], [0.284, 0.062, 12.145], [5.595, 7.257, 12.707], [5.995, 4.591, 13.197], [2.251, 5.946, 12.029], [6.019, 4.172, 6.671], [0.948, 5.666, 8.621], [7.038, 1.283, 10.914], [5.938, 0.565, 9.998], [9.992, 1.498, 7.77], [2.481, 9.351, 16.013], [1.41, 1.772, 5.872], [4.083, 4.345, 10.172], [2.364, 9.515, 6.398], [7.235, 5.285, 6.526], [2.915, 7.415, 12.179], [2.904, 5.364, 10.634], [0.291, 7.868, 9.73], [9.026, 3.257, 10.852], [6.46, 4.094, 11.744], [4.112, 3.984, 8.588], [5.928, 7.349, 8.536], [10.37, 1.303, 6.189], [8.191, 7.398, 10.226], [9.826, 2.538, 12.073], [1.483, 3.366, 7.881], [9.246, 8.466, 12.431], [4.686, 8.948, 11.027], [8.028, 4.398, 11.386], [5.593, 4.821, 10.573], [8.346, 4.826, 5.41], [6.556, 6.902, 18.596], [3.264, 5.501, 22.609], [10.263, 0.25, 22.606], [2.964, 9.676, 18.869], [6.763, 8.028, 22.419], [4.944, 1.427, 20.782], [9.186, 0.315, 14.206], [3.332, 8.001, 20.176], [8.369, 6.768, 20.606], [4.27, 3.675, 14.982], [3.678, 7.015, 18.568], [10.264, 4.027, 23.995], [0.248, 8.566, 16.835], [8.512, 2.734, 24.366], [1.237, 3.163, 18.516], [1.514, 1.364, 22.889], [3.788, 1.461, 16.058], [5.013, 7.986, 24.374], [3.264, 4.026, 23.992], [6.607, 9.463, 18.551], [5.015, 1.363, 22.889], [3.719, 4.322, 17.361], [8.783, 4.113, 20.08], [1.206, 1.063, 17.086], [3.262, 2.775, 22.406], [4.968, 0.251, 19.154], [5.146, 3.909, 20.524], [1.518, 5.174, 24.426], [3.264, 0.248, 22.603], [8.514, 6.619, 22.906], [1.513, 2.733, 24.36], [2.943, 4.714, 19.898], [8.248, 5.634, 18.729], [8.514, 10.43, 24.423], [10.264, 5.503, 22.613], [6.664, 8.126, 20.258], [10.263, 9.283, 24.002], [8.387, 0.246, 19.03], [5.014, 6.74, 20.758], [5.014, 2.732, 24.361], [10.256, 2.779, 22.408], [10.133, 8.068, 20.266], [5.014, 5.172, 24.424], [10.312, 2.737, 20.165], [10.255, 8.03, 22.42], [8.511, 7.987, 24.381], [1.484, 7.381, 20.735], [6.762, 2.776, 22.406], [9.549, 1.927, 18.461], [8.513, 1.366, 22.892], [4.669, 5.358, 19.065], [5.016, 6.615, 22.902], [6.765, 4.026, 23.994], [4.966, 9.291, 20.502], [8.418, 6.851, 16.851], [6.656, 4.376, 18.648], [2.901, 5.147, 15.267], [3.264, 9.282, 23.998], [6.766, 5.502, 22.611], [1.515, 10.429, 24.42], [6.896, 3.021, 20.19], [5.013, 10.428, 24.421], [1.511, 7.987, 24.373], [8.516, 5.174, 24.427], [6.667, 8.024, 16.706], [3.29, 2.889, 20.388], [6.764, 9.281, 24.0], [1.515, 1.827, 20.812], [1.514, 6.616, 22.903], [6.765, 0.248, 22.606], [3.262, 8.026, 22.418], [8.386, 9.279, 20.419], [6.13, 6.494, 15.492], [10.167, 6.74, 18.748], [10.381, 6.78, 16.785], [3.631, 1.792, 18.66], [6.365, 2.472, 11.782], [2.795, 2.711, 17.159], [3.495, 6.986, 15.134], [6.36, 6.179, 13.835], [1.888, 2.129, 12.442], [4.898, 8.843, 16.403], [8.63, 1.56, 20.734], [7.82, 0.548, 15.47], [1.505, 9.853, 17.575], [9.165, 10.182, 12.617], [1.462, 3.361, 15.873], [9.037, 2.247, 15.831], [0.102, 9.678, 19.109], [10.414, 6.944, 14.657], [10.283, 2.956, 16.931], [9.732, 6.789, 13.031], [8.516, -0.027, 17.069], [9.538, 4.618, 17.302], [1.433, 5.866, 16.517], [7.661, 0.187, 11.922], [6.692, 1.46, 18.907], [6.235, 1.628, 15.141], [7.23, 9.294, 15.208]]}, "run_times": ["melt and quench of 2 cells with the learned potential PET-MAD, 64 runs (171 atoms): 3,231 to 6,951 s each on 4 vCPUs (AMD EPYC).", "r²SCAN relaxation, 127 runs (171 atoms): 97 to 907 s each on 16 vCPUs (AMD EPYC, Intel Xeon).", "HSE06 single point, 4 runs (171 atoms): 388 to 1,281 s each on 16 vCPUs (AMD EPYC, Intel Xeon)."]}